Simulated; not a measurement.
{"formula": "Y2NiPd", "space_group": "P2_1/m", "property": "orbital make-up of the electronic states", "method": {"name": "r²SCAN, with Löwdin's projections of the states", "program": "our DFT code", "known_error": "In our tests on 61 crystals, our DFT code and VASP agreed within 0.05 eV on a centre and 1 point on a share nine times in ten, but another choice of orbitals often changes a share by 10 to 60% of itself, and typically moves a centre by 0.1 eV, or by 0.3 for an early metal's d and 0.7 for a metal's p."}, "notes": ["Our DFT code projects the states on free atoms' orbitals, made orthogonal by Löwdin's method, and our own script averages over energy, so counts and shares are approximate.", "A shell's centre is the mean energy of the middle 80% of its filled states, over all its element's atoms, and its marks are the means around their 10% and 90% points. Its count includes its share of the bonds, so a formally empty shell has one too.", "Energies are from the Fermi level, and states are counted down to −12 eV, or −17 for Y 4d. A shell may have gaps between its marks, so its centre is a mean and needn't be a level. Weight in a distant band can pull a mark far out, and the centre too.", "Densities of states are of both spins, and are converged to about 5%, except beside narrow peaks and in dips. Those at the Fermi level are averaged over about 0.1 eV, so beside a steep edge they take in its tail.", "The rest of the states lies in shells that aren't named, such as most elements' outer s, or in no orbital, as between the atoms. Most metals' empty p shells aren't projected on, so their neighbours' counts and shares take in part of that weight.", "The d shell of Y is wide enough to take in part of the neighbours' states, so its weight in the filled states and at the Fermi level can be too high."], "values": {"filled_shells": {"Y 4d": {"electrons_per_atom": 2.0, "centre_eV": -2.05, "lower_mark_eV": -4.1, "upper_mark_eV": -0.3}, "Ni 3d": {"electrons_per_atom": 8.9, "centre_eV": -1.74, "lower_mark_eV": -2.5, "upper_mark_eV": -1.1}, "Pd 4d": {"electrons_per_atom": 9.3, "centre_eV": -3.48, "lower_mark_eV": -4.3, "upper_mark_eV": -2.4}}, "states_at_the_fermi_level_per_eV_per_atom": 0.7, "mean_states_per_eV_per_atom_in_ranges_from_the_fermi_level": {"−1.5 to 0 eV": 1.0, "−0.3 to 0 eV": 0.63, "0 to 0.3 eV": 0.67, "0 to 1.5 eV": 0.83}, "shares_at_the_fermi_level_percent": {"Y 4d": 62, "Ni 3d": 11, "Pd 4d": 4, "the rest": 24}, "states_at_the_fermi_level_per_eV_per_atom_of_its_element": {"Y 4d": 0.87, "Ni 3d": 0.3, "Pd 4d": 0.11}}, "structure": {"cell": {"a": 5.47, "b": 4.399, "c": 7.035, "beta": 90.67}, "sites": [["Y", "2e", 0.1387, 0.25, 0.307], ["Y", "2e", 0.3588, 0.25, 0.826], ["Ni", "2e", 0.8738, 0.25, 0.9666], ["Pd", "2e", 0.6517, 0.25, 0.4574]], "relaxed_in": "r²SCAN", "starting_structure": "a calculated one from the Open Quantum Materials Database"}, "ground_state": {"method": "r²SCAN", "program": "our DFT code", "energy_above_hull_meV_per_atom": 11, "magnetic_order": "none"}, "notes_on_the_results": {"notes": ["Within 1.5 eV of the Fermi level the density of states, per eV and atom and averaged over about 0.1 eV, is highest (2.18) at −1.20 eV. It stays above half of that from −2.73 to −1.02 eV, which reaches beyond those 1.5 eV. Within 1.5 eV of the Fermi level it is lowest (0.41) at −0.85 eV."]}, "run_times": {"this_property": ["Our DFT code, r²SCAN single point with density of states (8 atoms, 280 k-points, 1,800-point k-mesh for the density of states): 32 s on 16 vCPUs (AMD EPYC)."]}}